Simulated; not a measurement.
{"material": "amorphous SiO₂/largely crystalline HfO₂ with an oxide layer of 50% Ba and 50% Pa", "family": "dipole layers between amorphous silica and largely crystalline hafnia", "design": {"dopant": "Ba", "codopant": "Pa", "share": 50}, "added_cations_1e14_per_cm2": {"Ba": 3.63, "Pa": 3.63}, "method": "Learned potentials made this structure. NEP89 quenched the two films, and PET-MAD relaxed them, and then, with every mass set to 25 u, melted the middle of the stack at 5000 K, held it at 3200 K for 4.5 ps, cooled it to 1400 K in 9 ps and then to 100 K, and relaxed it. r²SCAN at 500 eV (PAW, Γ point, dipole correction) then relaxed it for up to 12 steps, towards 0.12 eV/Å. Atoms tagged 0 stayed where the potentials put them, and those tagged 2 moved as one body. The undoped stacks' and crystalline oxides' values were calculated beforehand in the DFT code, with the same PAW files. A threshold shift is the vacuum step of a blank, which is the same stack with a layer of HfO₂, less this stack's.", "check_against_measurements": "This method missed its check: for six elements, differences between mean shifts were 0.32 V off, where 0.25 was allowed and predicting no change gives 0.44. That supports a large change's direction, and not its size. The other quantities are unchecked. No measured shift was compared for Ba. No measured shift was compared for Pa.", "limits": "There is no silicon channel, gate metal or fixed charge, and the layer was put at the interface by hand. The potentials have no explicit long-range electrostatics. PET-MAD's energies favour large dipoles more than r²SCAN's do, so it probably exaggerates differences between layers. The slab's free faces can set its gap. The melt's height is fixed by an assumed volume for each oxide, which the added thickness mostly repeats.", "note": "This is one small glass. Its step scatters from glass to glass by 0.6 to 1.2 V, depending on the layer, so only the mean of many is a prediction. A state's shares are as the DFT code divides it among the atoms, and another division would give other shares.", "zero_of_the_shifts": "The blank only adds HfO₂ to HfO₂, which should shift nothing, yet its vacuum step lies 0.26 ± 0.05 V from that of the stack with no layer, for an unknown cause. So the zero of these shifts is unsure by about that much, and those from the blank were mostly more negative than the measured ones.", "threshold_shift_of_all_cells_V": {"mean": -0.665, "standard_error": 0.073, "cells": 128, "mean_from_the_stack_with_no_layer": -0.401}, "r2SCAN": {"vacuum_step_hafnia_less_silica_eV": -1.746, "slab_gap_eV": 2.861, "highest_filled_state_shares": {"O": 0.91, "Si": 0.03, "Hf": 0.0, "Ba": 0.02, "Pa": 0.03}, "lowest_empty_state_shares": {"O": 0.11, "Si": 0.0, "Hf": 0.0, "Ba": 0.0, "Pa": 0.88}, "threshold_shift_V": -0.044, "largest_force_left_eV_per_angstrom": 0.104, "dopants": {"Ba": {"effective_coordination_number": 5.69, "oxygen_bond_angstrom": 2.723, "share_of_its_oxygens_on_Si": 0.75, "share_of_its_oxygens_on_Hf": 0.2}, "Pa": {"effective_coordination_number": 4.76, "oxygen_bond_angstrom": 2.137, "share_of_its_oxygens_on_Si": 0.21, "share_of_its_oxygens_on_Hf": 0.68}}, "Si_O_Si_bridges": 43, "oxygens_on_one_Si": 11, "O_O_bonds": 0}, "structure_from_the_learned_potentials": {"cell_angstrom": [10.5, 10.5, 30.0], "elements": "O O Si O Si O Si O O O O Si O Si O O Si O O O O O O Si O O O O Si O O O Si Si Si O O Si O O Si O Si O O Si Si O O Si O Si Si O Si Si O O O O O O O O O O O Si O O Si Si Hf O O Hf O Hf Hf O O O O O O Hf O Hf O O O O O Hf Hf O Hf Hf O O Hf Hf O O Hf Hf Hf O O Hf O Hf O O O O O O Hf Hf O O O Hf O Hf O O O O O O O O O O O O Hf O O O Hf Hf O Ba Ba O O O Pa O Pa O O O O Ba O Ba Pa Pa O O O O", "tags": "1110001100010010101011111100111101111010010011000101000010111001101101012222221122122222112122221221112112112121112222121212112111211111211211211111111111111111111111", "positions_angstrom": [[5.227, 2.23, 9.322], [3.937, 7.232, 8.963], [1.149, 6.01, 10.92], [10.055, 2.446, 9.131], [4.059, 4.326, 6.181], [10.076, 6.903, 7.973], [2.034, 6.497, 13.966], [9.326, 2.557, 11.591], [9.13, 8.247, 6.095], [6.52, 6.773, 7.936], [8.006, 0.011, 6.027], [4.223, 8.483, 10.028], [5.602, 4.932, 6.116], [1.937, 6.441, 5.874], [1.261, 7.372, 9.902], [5.473, 0.71, 6.764], [6.978, 4.368, 12.383], [7.048, 4.171, 8.168], [7.579, 5.809, 11.896], [9.766, 10.467, 7.88], [8.817, 0.364, 10.285], [5.834, 8.175, 10.262], [4.298, 9.969, 9.352], [3.96, 1.084, 9.476], [5.003, 4.889, 9.684], [10.094, 6.501, 11.381], [3.003, 5.303, 5.335], [2.064, 6.485, 7.499], [8.717, 1.057, 11.731], [7.94, 3.778, 13.639], [2.537, 5.328, 10.057], [5.557, 4.639, 13.135], [3.913, 1.186, 6.608], [8.693, 6.177, 10.714], [6.054, 3.647, 9.455], [8.616, 8.065, 13.651], [1.909, 6.259, 12.356], [9.46, 9.825, 6.39], [6.725, 3.53, 10.984], [7.665, 1.368, 8.221], [1.809, 9.397, 6.131], [8.115, 7.406, 9.818], [6.841, 5.403, 7.113], [6.835, 9.361, 8.14], [7.2, 1.079, 12.301], [9.894, 3.518, 10.385], [6.793, 7.977, 8.995], [0.389, 10.054, 5.606], [3.007, 0.001, 5.898], [6.495, 0.638, 13.731], [3.948, 2.685, 5.889], [3.674, 5.587, 8.957], [1.074, 7.456, 8.334], [0.328, 6.162, 5.568], [9.141, 1.09, 8.896], [9.542, 6.713, 6.446], [9.593, 0.054, 12.649], [3.537, 4.511, 7.662], [3.197, 1.351, 10.842], [5.163, 10.325, 13.554], [8.898, 4.735, 9.945], [3.166, 1.264, 8.053], [1.465, 8.93, 7.694], [0.69, 4.293, 10.931], [3.604, 8.447, 11.474], [2.218, 7.992, 5.369], [2.753, 7.824, 14.457], [7.612, 2.958, 15.028], [8.254, 5.712, 6.333], [10.297, 9.749, 14.878], [6.946, 0.243, 7.27], [9.039, 9.568, 13.846], [9.808, 8.839, 24.227], [2.804, 2.342, 22.658], [8.053, 4.746, 24.654], [8.057, 0.932, 23.139], [9.802, 2.344, 22.656], [4.555, 0.932, 23.142], [2.66, 7.314, 20.459], [1.252, 2.939, 13.737], [2.804, 7.589, 22.642], [1.056, 9.984, 24.659], [8.034, 1.48, 20.993], [8.059, 9.988, 24.66], [9.806, 5.062, 22.839], [6.307, 8.84, 24.231], [6.305, 10.316, 22.85], [1.058, 6.177, 23.122], [8.656, 9.785, 17.11], [9.676, 4.473, 17.196], [4.553, 9.987, 24.665], [1.196, 3.427, 20.102], [9.811, 7.59, 22.639], [2.806, 3.595, 24.24], [6.305, 3.598, 24.235], [8.054, 2.302, 24.611], [2.909, 2.263, 20.397], [9.804, 3.596, 24.237], [9.807, 10.316, 22.843], [6.992, 1.611, 18.599], [3.173, 1.488, 17.097], [0.507, 4.92, 18.802], [4.557, 2.3, 24.615], [6.627, 9.345, 20.182], [9.894, 7.596, 20.49], [1.056, 0.931, 23.137], [6.176, 2.316, 20.471], [9.209, 3.94, 19.605], [1.056, 7.541, 24.598], [9.914, 2.345, 20.552], [1.056, 4.74, 24.655], [0.785, 10.263, 19.31], [6.592, 3.98, 19.132], [4.619, 1.138, 20.938], [6.306, 5.063, 22.834], [8.059, 7.547, 24.593], [6.301, 2.342, 22.655], [2.808, 5.06, 22.841], [7.709, 10.242, 18.762], [8.057, 6.18, 23.12], [8.797, 2.226, 15.9], [4.557, 4.744, 24.656], [0.924, 6.268, 21.033], [2.806, 8.838, 24.23], [1.714, 4.436, 17.255], [8.178, 3.321, 17.909], [1.052, 2.297, 24.612], [1.322, 1.717, 16.359], [1.238, 8.742, 20.494], [9.358, 9.416, 19.789], [6.308, 7.593, 22.641], [0.846, 9.744, 17.454], [0.699, 5.993, 14.78], [3.858, 2.853, 18.552], [2.485, 0.858, 18.955], [10.204, 6.753, 18.72], [4.56, 7.546, 24.593], [8.108, 6.644, 20.937], [6.36, 7.501, 20.497], [2.806, 10.314, 22.846], [1.014, 1.076, 21.019], [6.186, 9.278, 17.583], [4.556, 6.179, 23.12], [10.117, 0.419, 16.453], [3.827, 10.238, 16.499], [5.956, 7.868, 12.92], [9.281, 7.198, 16.111], [4.551, 6.579, 20.987], [2.585, 5.67, 19.297], [9.798, 1.349, 18.7], [4.586, 8.271, 17.055], [3.482, 8.25, 18.831], [4.909, 4.839, 15.327], [5.675, 6.773, 15.317], [7.004, 3.972, 16.208], [6.355, 2.003, 14.639], [5.909, 6.749, 18.701], [2.577, 10.067, 13.06], [3.005, 5.166, 14.34], [3.203, 3.611, 11.895], [4.594, 4.946, 19.039], [1.253, 3.827, 15.413], [4.541, 3.701, 20.816], [7.694, 10.306, 14.467], [3.724, 3.023, 15.755], [4.131, 5.744, 17.062]]}, "structure_after_r2SCAN": {"cell_angstrom": [10.5, 10.5, 30.0], "elements": "O O Si O Si O Si O O O O Si O Si O O Si O O O O O O Si O O O O Si O O O Si Si Si O O Si O O Si O Si O O Si Si O O Si O Si Si O Si Si O O O O O O O O O O O Si O O Si Si Hf O O Hf O Hf Hf O O O O O O Hf O Hf O O O O O Hf Hf O Hf Hf O O Hf Hf O O Hf Hf Hf O O Hf O Hf O O O O O O Hf Hf O O O Hf O Hf O O O O O O O O O O O O Hf O O O Hf Hf O Ba Ba O O O Pa O Pa O O O O Ba O Ba Pa Pa O O O O", "tags": "1110001100010010101011111100111101111010010011000101000010111001101101012222221122122222112122221221112112112121112222121212112111211111211211211111111111111111111111", "positions_angstrom": [[5.196, 2.234, 9.316], [3.936, 7.238, 8.925], [1.154, 6.04, 10.942], [10.055, 2.446, 9.131], [4.059, 4.326, 6.181], [10.076, 6.903, 7.973], [2.084, 6.448, 14.023], [9.326, 2.575, 11.57], [9.13, 8.247, 6.095], [6.52, 6.773, 7.936], [8.006, 0.011, 6.027], [4.218, 8.479, 9.99], [5.602, 4.932, 6.116], [1.937, 6.441, 5.874], [1.25, 7.385, 9.905], [5.473, 0.71, 6.764], [6.936, 4.356, 12.307], [7.048, 4.171, 8.168], [7.554, 5.798, 11.861], [9.766, 10.467, 7.88], [8.816, 0.353, 10.27], [5.821, 8.163, 10.252], [4.311, 9.972, 9.344], [3.953, 1.077, 9.472], [5.001, 4.897, 9.678], [10.093, 6.507, 11.402], [3.003, 5.303, 5.335], [2.064, 6.485, 7.499], [8.7, 1.085, 11.69], [7.876, 3.752, 13.558], [2.56, 5.366, 10.09], [5.5, 4.619, 13.036], [3.913, 1.186, 6.608], [8.696, 6.194, 10.714], [6.035, 3.645, 9.426], [8.529, 7.999, 13.429], [1.897, 6.327, 12.404], [9.46, 9.825, 6.39], [6.74, 3.51, 10.926], [7.665, 1.368, 8.221], [1.809, 9.397, 6.131], [8.12, 7.423, 9.822], [6.841, 5.403, 7.113], [6.835, 9.361, 8.14], [7.17, 1.104, 12.222], [9.897, 3.54, 10.364], [6.793, 7.977, 8.995], [0.389, 10.054, 5.606], [3.007, 0.001, 5.898], [6.453, 0.595, 13.615], [3.948, 2.685, 5.889], [3.673, 5.595, 8.954], [1.074, 7.456, 8.334], [0.328, 6.162, 5.568], [9.141, 1.09, 8.896], [9.542, 6.713, 6.446], [9.571, 0.081, 12.613], [3.537, 4.511, 7.662], [3.153, 1.314, 10.826], [5.106, 10.312, 13.426], [8.913, 4.763, 9.925], [3.166, 1.264, 8.053], [1.465, 8.93, 7.694], [0.694, 4.319, 10.914], [3.575, 8.427, 11.426], [2.218, 7.992, 5.369], [2.915, 7.715, 14.59], [7.611, 2.88, 14.919], [8.254, 5.712, 6.333], [10.255, 9.547, 14.718], [6.946, 0.243, 7.27], [8.981, 9.482, 13.681], [9.638, 8.773, 24.07], [2.634, 2.276, 22.502], [7.883, 4.68, 24.497], [7.887, 0.866, 22.982], [9.632, 2.278, 22.499], [4.385, 0.866, 22.985], [2.511, 7.245, 20.275], [1.182, 2.951, 13.66], [2.634, 7.523, 22.485], [0.886, 9.918, 24.502], [7.876, 1.459, 20.832], [7.889, 9.922, 24.503], [9.636, 4.996, 22.683], [6.137, 8.774, 24.074], [6.135, 10.25, 22.693], [0.888, 6.111, 22.965], [8.569, 9.745, 16.856], [9.695, 4.293, 17.035], [4.383, 9.921, 24.508], [1.079, 3.364, 20.059], [9.641, 7.524, 22.483], [2.636, 3.529, 24.083], [6.135, 3.532, 24.078], [7.884, 2.236, 24.454], [2.769, 2.161, 20.269], [9.634, 3.53, 24.081], [9.637, 10.25, 22.687], [6.857, 1.431, 18.377], [3.115, 1.396, 16.992], [0.465, 4.809, 18.699], [4.387, 2.234, 24.459], [6.378, 9.277, 19.946], [9.733, 7.507, 20.293], [0.886, 0.865, 22.981], [6.003, 2.153, 20.248], [9.122, 3.916, 19.47], [0.886, 7.475, 24.441], [9.772, 2.31, 20.434], [0.886, 4.674, 24.499], [0.552, 10.22, 19.148], [6.502, 3.798, 19.031], [4.421, 1.01, 20.824], [6.136, 4.997, 22.677], [7.889, 7.481, 24.436], [6.131, 2.276, 22.498], [2.638, 4.994, 22.685], [7.465, 10.035, 18.438], [7.887, 6.114, 22.963], [8.836, 2.127, 15.683], [4.387, 4.678, 24.499], [0.765, 6.203, 20.868], [2.636, 8.772, 24.073], [1.721, 4.051, 17.275], [8.172, 3.141, 17.822], [0.882, 2.231, 24.456], [1.306, 1.546, 16.102], [1.068, 8.668, 20.255], [9.143, 9.299, 19.523], [6.138, 7.527, 22.484], [0.703, 9.656, 17.316], [0.748, 6.017, 14.857], [3.953, 2.621, 18.499], [2.243, 0.858, 18.774], [10.084, 6.63, 18.553], [4.39, 7.48, 24.436], [7.942, 6.612, 20.78], [6.182, 7.441, 20.347], [2.636, 10.248, 22.689], [0.828, 0.985, 20.87], [6.121, 8.926, 17.282], [4.386, 6.113, 22.964], [10.078, 0.318, 16.208], [3.777, 10.13, 16.466], [5.874, 7.792, 12.873], [9.185, 7.146, 15.99], [4.389, 6.477, 20.82], [2.463, 5.581, 19.165], [9.65, 1.403, 18.529], [4.384, 8.075, 16.779], [3.419, 8.068, 18.638], [4.903, 4.663, 15.236], [5.595, 6.625, 15.249], [7.016, 3.85, 16.128], [6.333, 1.937, 14.564], [5.843, 6.521, 18.614], [2.521, 10.06, 12.926], [2.987, 5.063, 14.316], [3.14, 3.582, 11.867], [4.514, 4.834, 18.948], [1.121, 3.731, 15.382], [4.378, 3.61, 20.689], [7.641, 10.219, 14.312], [3.73, 2.914, 15.665], [4.05, 5.586, 16.938]]}, "run_times": ["melt and quench of 2 cells with the learned potential PET-MAD, 64 runs (166 atoms): 2,533 to 7,048 s each on 4 vCPUs (AMD EPYC, Intel Xeon).", "r²SCAN relaxation, 128 runs (166 atoms): 292 to 1,799 s each on 16 vCPUs (AMD EPYC, Intel Xeon).", "HSE06 single point, 4 runs (166 atoms): 450 to 884 s each on 16 vCPUs (AMD EPYC, Intel Xeon)."]}